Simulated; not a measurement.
{"formula": "TiVO4", "space_group": "Cm", "property": "effective masses", "method": {"name": "r²SCAN+U without spin–orbit coupling or phonons, as the bare bands' conductivity masses, averaged over each edge's carriers at 300 K", "program": "The DFT code and BoltzTraP2 26.3.1"}, "notes": ["A carrier's mass is the harmonic mean over directions.", "The distance to the next band is the least at one k-point, among the states within 0.1 eV of the edge.", "A density-of-states mass is that of one band with both spins which would hold as many carriers.", "The moments are held in their order, which a real crystal may have lost at 300 K. Another order, even of nearly the same energy, can halve or double a heavy mass.", "These masses can depend strongly on the U, and with the same U two codes differed by a quarter in one of our tests. Real carriers in such a crystal may hop as small polarons, which are left out.", "Coordinates of k are in the reciprocal axes of the conventional cell.", "The remaining notes are on the crystal's structure and ground state.", "r²SCAN+U can choose the wrong magnetic order, or give one to a crystal that really has none.", "A U can give moments to a compound with one d electron that really has none, as it does the metal SrVO₃, and VO₂, whose ions really pair."], "caution": "Some of these results are doubtful; see the notes after them.", "values": {"electron_mass_mₑ": 1.7, "electron_masses_by_direction_mₑ": {"along b": 0.95, "at 4° from c": 1.5, "at 4° from the normal to the bc plane": 38}, "electron_density_of_states_mass_mₑ": 3.4, "effective_density_of_conduction_states_at_300_K_per_cm3": 1.6e+20, "conduction_bottom_at": "near k = (1, 0.21, 0)", "distance_to_the_next_conduction_band_of_its_spin_eV": 0.49, "distance_to_the_conduction_bottom_of_the_other_spin_eV": 0.41, "hole_mass_mₑ": 4.0, "hole_masses_by_direction_mₑ": {"along b": 1.8, "at 10° from the normal to the bc plane": 5.8, "at 10° from c": 40}, "hole_density_of_states_mass_mₑ": 5.0, "effective_density_of_valence_states_at_300_K_per_cm3": 2.8e+20, "valence_top_at": "near k = (0, 0.5, 0.5)", "distance_to_the_next_valence_band_of_its_spin_eV": 1.47, "distance_to_the_valence_top_of_the_other_spin_eV": 1.56}, "structure": {"cell": {"a": 10.226, "b": 3.829, "c": 3.694, "beta": 110.49}, "sites": [["Ti", "2a", 0, 0, 0], ["V", "2a", 0.263, 0, 0.7097], ["O", "2a", 0.0526, 0, 0.5463], ["O", "2a", 0.223, 0, 0.214], ["O", "2a", 0.4612, 0, 0.9515], ["O", "2a", 0.8012, 0, 0.7953]], "relaxed_in": "r²SCAN+U (U = 1.4 eV on Ti and 1 eV on V)", "starting_structure": "a calculated one from the Materials Project"}, "ground_state": {"method": "r²SCAN+U", "program": "dft", "energy_above_hull_meV_per_atom": 25, "magnetic_order": "ferromagnetic"}, "notes_on_the_results": {"notes": ["The gap of these bands, 0.95 eV, is well under HSE06's, 2.50, but HSE06 can overstate the gaps of such compounds, so either may be the nearer.", "The remaining notes are on the crystal's structure and ground state.", "Another structure of this formula, one from Alexandria in space group C2/m, lies 23 meV per atom below the crystal."], "on_the_method": {"known_error": "We have no test on magnets or on bands as narrow as its holes', whose masses depend strongly on the functional and the U, and whose real carriers often hop as small polarons."}}, "run_times": {"this_property": ["r²SCAN+U single point with band energies, 5 runs (6 atoms, 576 k-points, spin-polarised): from 10 s (bands at 263 k-points) to 16 s (bands at 213 k-points) on 16 vCPUs (AMD EPYC), summing to 63 s.", "BoltzTraP2, band interpolation and Boltzmann transport (6 atoms, 4 bands, 729 irreducible k-points): 16 s on 4 vCPUs (AMD EPYC).", "Together these used 18 vCPU-minutes."]}}